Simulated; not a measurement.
{"formula": "Ba2Be2PuO6", "space_group": "R-3m", "property": "relaxed structure and formation energy", "method": {"name": "r²SCAN", "program": "dft", "known_error": "On compounds of Pa to Cm in our tests, with or without rVV10, it missed over 50 measured formation enthalpies by 0.07 to 0.08 eV per atom and 147 volumes by 2.2% on average."}, "notes": ["A learned potential took the relaxation's first steps, and DFT finished it. No distortion of lower symmetry was looked for, except any that an order of spins or orbitals brings, so the crystal may be unstable against one.", "The values with spin–orbit coupling rest on a further run, with no atom moved and the spins started along c. All the others leave it out. With Pa to Cm we haven't tested the coupling's effect on the formation energy against measurement, and it can differ much between functionals and between programs.", "The hull is built from a list of measured and predicted phases of these elements, in the same method. Most of those were relaxed by a learned potential and then loosely by DFT, which in a few left the potential's cell as it was.", "In our tests the cohesive energies of Th to Cm missed by up to 1 eV per atom.", "The density takes Pu's mass number as 244.", "The formation energy is relative to bcc Ba, hcp Be, distorted δ-Pu (not its usual form, antiferromagnetic in r²SCAN, unlike the real metal) and O₂ molecules.", "Our list of phases has no other structure of this formula, so none was compared.", "A partly filled 5f shell has several states in r²SCAN, and a calculation can end in one that is up to 0.1 eV per atom above the lowest, with another gap and another ranking of the magnetic orders.", "The moments on plutonium are the spins alone, without the orbital moment, which opposes the spin and is usually as large or larger. The real moments on plutonium, and their order, may be quite different, or they may vanish.", "Plutonium has no stable isotope, so this crystal is radioactive.", "r²SCAN can choose the wrong magnetic order, or give one to a crystal that really has none."], "values": {"formation_energy_eV_per_atom": -3.078, "energy_above_hull_meV_per_atom": 46, "cohesive_energy_eV_per_atom": 5.98, "band_gap_eV": 1.08, "gap_is_direct": false, "least_direct_gap_eV": 1.26, "density_g_per_cm3": 6.6, "volume_Å3_per_atom": 14.46, "magnetic_order": "ferromagnetic", "kind_of_order_is_decided_in_this_method": true, "net_moment_μB_per_formula_unit": 4.0, "formation_energy_with_spin_orbit_eV_per_atom": -3.096, "band_gap_with_spin_orbit_eV": 1.16, "dimensions_of_bonding": 3, "is_polar": false, "nearest_neighbours_Å": {"Be–O": 1.54, "Pu–O": 2.23, "Ba–O": 2.88}, "neighbours": {"Ba": "9 O at 2.88 Å", "Be": "3 O at 1.54 Å [BeO₃ trigonal plane]", "Pu": "6 O at 2.23 Å [PuO₆ octahedron, angles 83 to 97°]", "O": "1 Be at 1.54 Å, 1 Pu at 2.23 Å and 3 Ba at 2.88 Å"}, "shortest_distances_of_other_pairs_Å": {"Be–Be": 2.89, "Ba–Be": 3.3, "Be–Pu": 3.56, "Ba–Ba": 3.67, "Ba–Pu": 3.75}, "lowest_mixture_of_other_formulas": [{"formula": "BaBe2O3", "space_group": "Cmcm", "share_of_atoms": 0.545, "formation_energy_eV_per_atom": -2.944, "structure_is_from": "our own calculations"}, {"formula": "BaPuO3", "space_group": "Pnma", "share_of_atoms": 0.455, "formation_energy_eV_per_atom": -3.34, "structure_is_from": "the Materials Project"}], "energy_above_that_mixture_meV_per_atom": 46}, "structure": {"cell": {"a": 5.631, "c": 17.378}, "sites": [["Ba", "6c", 0, 0, 0.2159], ["Be", "6c", 0, 0, 0.417], ["Pu", "3a", 0, 0, 0], ["O", "18h", 0.1583, 0.8417, 0.5843]], "relaxed_in": "r²SCAN", "before_relaxation": {"source": "a calculated one from the Alexandria database", "space_group": "R-3m", "cell": {"a": 5.692, "c": 17.372}, "sites": [["Ba", "6c", 0, 0, 0.2185], ["Be", "6c", 0, 0, 0.4157], ["Pu", "3a", 0, 0, 0], ["O", "18h", 0.1576, 0.8424, 0.586]]}}, "notes_on_the_results": {"notes": ["Through its 9 O, Ba shares faces with 3 Ba and 1 Pu, edges with 3 Be and 3 Pu, and corners with 6 Ba and 3 Be. Through its 3 O, Be shares edges with 3 Ba, and corners with 3 Ba and 3 Pu. Through its 6 O, Pu shares faces with 2 Ba, edges with 6 Ba, and corners with 6 Be.", "The band gap is indirect, from the zone-boundary point k = (0.5, 0, 0.5) to the zone-boundary point k = (0, 0, 1.5). Both edges of the gap belong to the majority spin. The least direct gap within one spin lies at the zone-boundary point k = (0.5, 0, 0.5). r²SCAN puts the filled 5f levels of plutonium too high and the empty ones too low, so the real gap may be much wider than r²SCAN's, as it was by 1.5 to 2 eV in our tests of three dioxides. Here k is in the reciprocal axes of the conventional cell."]}, "run_times": {"relaxation_and_ground_state": ["The learned potential PET-OMat, first guess at the structure, which DFT may not use (11 atoms): 12 s on 4 vCPUs (Intel Xeon).", "r²SCAN single point, 8 runs (spin-polarised): from 15 s (11 atoms, 4×4×4 k-mesh, light settings) to 88 s (22 atoms, 32 k-points, light settings) on 4 vCPUs (Intel Xeon), summing to 5.3 min.", "r²SCAN single point, 3 runs (spin-polarised): from 32 s (44 atoms, 16 k-points, light settings) to 2.5 min (44 atoms, 100 k-points) on 16 vCPUs (Intel Xeon), summing to 4.5 min.", "r²SCAN relaxation (11 atoms, 4×4×4 k-mesh, spin-polarised, 7 steps): 97 s on 4 vCPUs (Intel Xeon).", "r²SCAN single point with band energies, 3 runs (11 atoms, 400 k-points, spin-polarised): from 14 s (bands at 42 k-points) to 21 s (bands at 61 k-points) on 16 vCPUs, summing to 50 s.", "r²SCAN single point with band energies (11 atoms, 50 k-points, bands at 14 k-points, spin-polarised): 28 s on 4 vCPUs (Intel Xeon).", "r²SCAN+SOC single point with band energies (11 atoms, 50 k-points, bands at 14 k-points): 36 s on 16 vCPUs (Intel Xeon).", "Together these used 2.1 vCPU-hours."]}}